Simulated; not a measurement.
{"formula": "MgCrON", "space_group": "P4/mmm", "property": "magnetic ground state among collinear orders", "method": {"name": "r²SCAN", "program": "dft", "known_error": "On metals of V to Ni other than oxides and halides in our tests, it told rightly whether a magnet has a net moment or is an antiferromagnet in 82 of 96, made strong magnets' net moments 14% too large on average, and gave moments to 13 of 22 that have no magnetic order. Its competing phases and elements may have used one too. Put on one zero, their energies agreed within 0.13 meV per atom in nine of ten, but about one magnetic run in fifty ended in another state."}, "notes": ["The moments are spins alone, and a site's is that within a sphere whose radius is about 0.4 of its atom's shortest bond.", "r²SCAN can give a metal moments that are too large, or that the real one lacks, and can choose the wrong order."], "caution": "Some of these results are doubtful; see the notes after them.", "structure": {"cell": {"a": 3.017, "c": 4.058}, "sites": [["Mg", "1a", 0, 0, 0], ["Cr", "1d", 0.5, 0.5, 0.5], ["O", "1b", 0, 0, 0.5], ["N", "1c", 0.5, 0.5, 0]], "relaxed_in": "r²SCAN", "starting_structure": "a calculated one from the Open Quantum Materials Database"}, "values": {"magnetic_order": "antiferromagnetic", "kind_of_order_is_decided_in_this_method": true, "net_moment_μB_per_formula_unit": 0.0, "site_moments_μB": {"Cr": [2.29, -2.29]}, "list_of_orders": [{"order": "the ground state's order (spins opposed in all of the Cr–Cr pairs at 3.05 Å, all at 4.07 Å and none at 4.31 Å)", "energy_meV_per_magnetic_atom": -127}, {"order": "spins opposed in 3/4 of the Cr–Cr pairs at 3.05 Å, all at 4.07 Å and half at 4.31 Å", "energy_meV_per_magnetic_atom": -108}, {"order": "spins opposed in half of the Cr–Cr pairs at 3.05 Å, all at 4.07 Å and all at 4.31 Å", "energy_meV_per_magnetic_atom": -94}, {"order": "spins opposed in none of the Cr–Cr pairs at 3.05 Å, all at 4.07 Å and none at 4.31 Å", "energy_meV_per_magnetic_atom": -59}, {"order": "parallel spins", "energy_meV_per_magnetic_atom": 0}]}, "ground_state": {"method": "r²SCAN", "program": "dft", "energy_above_hull_meV_per_atom": 419}, "notes_on_the_results": {"notes": ["By their coarse meshes of k-points, the list's energies can be several meV off.", "Spins are opposed in all of the Cr–Cr pairs at 3.02 Å and in all at 4.06 Å. The spins form alternating (111) layers, 1.9 Å apart. The pairs that O or N bridges at over 140° are Cr–N–Cr at 4.06 Å (180°), all opposed; and Cr–O–Cr at 4.27 Å (180°), all parallel.", "This is the lowest state found from eight collinear starts. The list's distances and energies, per Cr, are from rougher runs with fewer k-points, on the structure relaxed from parallel spins. With the two compared states relaxed and with the full k-points, this state lies 140 meV per Cr below parallel spins. The list leaves out further states, from −13.9 up.", "Without a U, r²SCAN may turn an insulating nitride with moments into a metal: in our tests HSE06 opened a gap of over 0.3 eV in 12 of 40 such metals."]}}